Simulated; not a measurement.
{"formula": "Sc2Ir5InSi2", "space_group": "P4/mbm", "property": "relaxed structure and formation energy", "method": {"name": "r²SCAN", "program": "our DFT code", "known_error": "On alloys and other crystals with few anions or none in our tests, it missed measured formation enthalpies by 0.05 eV per atom and volumes by 1.5% on average. Its competing phases and elements may have used any of our builds. Put on one zero, their energies agreed within 0.13 meV per atom in nine of ten, but about one magnetic run in fifty ended in another state."}, "notes": ["A learned potential took the relaxation's first steps, and DFT finished it. No distortion of lower symmetry was looked for, except any that an order of spins or orbitals brings, so the crystal may be unstable against one.", "The values with spin–orbit coupling rest on a further run, with no atom moved. All the others leave it out. In our tests on six compounds, our DFT code and VASP differed by 0.01 eV per atom on average in the coupling's effect on the formation energy.", "The hull is built from a list of measured and predicted phases of these elements, in the same method. Most of those were relaxed by a learned potential and then loosely by DFT, which in a few left the potential's cell as it was.", "In our tests the cohesive energies of 22 transition metals missed by 0.4 eV per atom on average, and a compound carries its elements' errors in proportion.", "The states at the Fermi level are averaged over about 0.1 eV.", "A label such as Ir1 counts that element's sites, in the structure's order.", "The formation energy is relative to hcp Sc (ferromagnetic in r²SCAN, unlike the real metal; the moments lower that metal by about 40 meV per Sc atom), fcc Ir, tetragonal In and diamond Si.", "Our list of phases has no other structure of this formula, so none was compared."], "values": {"formation_energy_eV_per_atom": -0.896, "energy_above_hull_meV_per_atom": 9, "cohesive_energy_eV_per_atom": 6.44, "band_gap_eV": 0.0, "states_at_fermi_level_per_eV_per_atom": 0.26, "unenhanced_sommerfeld_coefficient_mJ_per_K2_per_mol_of_atoms": 0.61, "density_g_per_cm3": 12.91, "volume_Å3_per_atom": 15.72, "magnetic_order": "none", "formation_energy_with_spin_orbit_eV_per_atom": -0.872, "band_gap_with_spin_orbit_eV": 0.0, "states_at_fermi_level_with_spin_orbit_per_eV_per_atom": 0.27, "dimensions_of_bonding": 3, "is_polar": false, "nearest_neighbours_Å": {"Ir–Si": 2.38, "Sc–Si": 2.7, "Ir–In": 2.76}, "neighbours": {"Sc": "3 Si (1 at 2.70 and 2 at 2.87 Å), 10 Ir (2 at 2.92, 4 at 3.01 and 4 at 3.10 Å), 2 In at 3.50 Å and 2 Sc at 3.50 Å", "Ir1": "4 Si at 2.42 Å, 4 Ir at 2.79 Å and 4 Sc at 2.92 Å", "Ir2": "2 Si at 2.38 Å (95° apart), 2 In at 2.76 Å, 4 Ir (1 at 2.79, 1 at 2.88 and 2 at 3.02 Å) and 4 Sc (2 at 3.01 and 2 at 3.10 Å)", "In": "8 Ir at 2.76 Å [cube]", "Si": "6 Ir (4 at 2.38 and 2 at 2.42 Å) and 3 Sc (1 at 2.70 and 2 at 2.87 Å)"}, "shortest_distances_of_other_pairs_Å": {"Si–Si": 3.34, "In–In": 3.5, "In–Si": 3.75}, "lowest_mixture_of_other_formulas": [{"formula": "Sc3Ir7Si4", "space_group": "C2/m", "share_of_atoms": 0.438, "formation_energy_eV_per_atom": -1.044, "structure_is_by_analogy": true}, {"formula": "ScIr2In", "space_group": "Fm-3m", "share_of_atoms": 0.3, "formation_energy_eV_per_atom": -0.734, "structure_is_from": "the Materials Project"}, {"formula": "Sc5Ir19Si12", "space_group": "P-62m", "share_of_atoms": 0.225, "formation_energy_eV_per_atom": -0.964, "structure_is_by_analogy": true}, {"formula": "IrIn2", "space_group": "Fm-3m", "share_of_atoms": 0.037, "formation_energy_eV_per_atom": -0.282, "structure_is_from": "Alexandria"}], "energy_above_that_mixture_meV_per_atom": 9}, "structure": {"cell": {"a": 9.476, "c": 3.502}, "sites": [["Sc", "4g", 0.1741, 0.6741, 0], ["Ir", "2c", 0, 0.5, 0.5], ["Ir", "8j", 0.0709, 0.2139, 0.5], ["In", "2a", 0, 0, 0], ["Si", "4g", 0.3754, 0.8754, 0]], "relaxed_in": "r²SCAN", "before_relaxation": {"source": "a calculated one from the Alexandria database", "space_group": "P4/mbm", "cell": {"a": 9.519, "c": 3.539}, "sites": [["Sc", "4g", 0.1738, 0.6738, 0], ["Ir", "2c", 0, 0.5, 0.5], ["Ir", "8j", 0.0705, 0.2134, 0.5], ["In", "2a", 0, 0, 0], ["Si", "4g", 0.3749, 0.8749, 0]]}}, "notes_on_the_results": {"notes": ["The relaxed crystal is itself among the listed phases, one from Alexandria.", "No lower state came from starting with parallel spins."]}, "run_times": {"relaxation_and_ground_state": ["The learned potential PET-MAD, first guess at the structure, which DFT may not use (20 atoms): 16 s on 4 vCPUs (AMD EPYC).", "Our DFT code, r²SCAN single point, 4 runs (20 atoms): from 14 s (108 k-points, light settings) to 52 s (108 k-points, spin-polarised, light settings) on 4 vCPUs, summing to 2.1 min.", "Our DFT code, r²SCAN single point (20 atoms, 288 k-points): 11 s on 16 vCPUs (AMD EPYC).", "Our DFT code, r²SCAN relaxation, 2 runs (20 atoms): 15 s (112 k-points, 6 steps) and 21 s (288 k-points, 4 steps) on 16 vCPUs.", "Our DFT code, r²SCAN single point with band energies (20 atoms, 144 k-points, bands at 84 k-points): 16 s on 16 vCPUs (AMD EPYC).", "Our DFT code, r²SCAN single point with density of states (20 atoms, 72 k-points, 576-point k-mesh for the density of states): 14 s on 16 vCPUs (AMD EPYC).", "Our DFT code, r²SCAN+SOC single point with density of states (20 atoms, 72 k-points, 576-point k-mesh for the density of states): 47 s on 16 vCPUs (AMD EPYC).", "Together these used 43 vCPU-minutes."]}}